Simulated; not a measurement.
{"formula": "Ca3MnO4", "space_group": "C2/m", "property": "infrared spectrum", "method": {"name": "r²SCAN+U (U = 1.7 eV on Mn), from the harmonic vibrations at Γ and the Born charges, with those charges from Berry phases, and with the electronic permittivity in HSE06", "program": "dft", "known_error": "In our tests of r²SCAN on 200 measured infrared and Raman lines of 41 crystals, half of the frequencies were within 1.6% and nine in ten within 7%, soft ones worst, but no intensity was compared with a measurement; none of those tests was on a magnet."}, "notes": ["In our tests HSE06's electronic permittivity was 5% below the measured one in MnO, and 7 to 25% below PBEsol+U's in four oxides.", "By symmetry, the optical modes are 6Ag + 3Bg, seen in Raman spectra alone; and 4Au + 8Bu, seen in infrared spectra alone.", "Only a few kinds of bond are examined in naming a mode's motion, so it may also stretch others.", "The magnetic order has less symmetry than the atoms, and the modes are averaged over its domains, so any splitting that it causes is left out.", "The lines are at their harmonic, transverse frequencies. Stability away from Γ wasn't calculated. Intensities are areas, averaged over directions and for a mole of the formula as it's written. A relative one has the largest as 100, and is null where symmetry forbids the line. Brackets give the direction of the field that is absorbed. Only the main shares of the kinetic energy are given.", "The remaining notes are on the crystal's structure and ground state.", "In our tests on oxides of divalent Mn or Ni, the gap in r²SCAN with a U was mostly too narrow, by up to 1.8 eV.", "r²SCAN+U can choose the wrong magnetic order, or give one to a crystal that really has none."], "caution": "Some of these results are doubtful; see the notes after them.", "values": {"infrared_active_lines": 12, "strongest_line_cm-1": 275, "its_intensity_km_per_mol": 1201, "total_intensity_km_per_mol": 5548, "highest_polar_longitudinal_frequency_cm-1": 580, "lines": [{"frequency_cm-1": 116, "symmetry": "Au (∥ b)", "relative_intensity": 12, "raman_active": false, "kinetic_energy": "Mn 76%, Ca 16%", "motion": "stretches Mn–O"}, {"frequency_cm-1": 134, "symmetry": "Bu (⊥ b)", "relative_intensity": 20, "raman_active": false, "kinetic_energy": "Mn 60%, Ca 24%, O 16%", "motion": "stretches Mn–O"}, {"frequency_cm-1": 179, "symmetry": "Bu (⊥ b)", "relative_intensity": 16, "raman_active": false, "kinetic_energy": "Mn 59%, Ca 30%", "motion": "stretches Mn–O"}, {"frequency_cm-1": 190, "symmetry": "Bg", "relative_intensity": null, "raman_active": true, "kinetic_energy": "Ca 75%, O 25%"}, {"frequency_cm-1": 198, "symmetry": "Au (∥ b)", "relative_intensity": 0, "raman_active": false, "kinetic_energy": "Ca 96%"}, {"frequency_cm-1": 225, "symmetry": "Ag", "relative_intensity": null, "raman_active": true, "kinetic_energy": "Ca 94%"}, {"frequency_cm-1": 247, "symmetry": "Bu (⊥ b)", "relative_intensity": 64, "raman_active": false, "kinetic_energy": "Ca 49%, O 42%"}, {"frequency_cm-1": 254, "symmetry": "Bg", "relative_intensity": null, "raman_active": true, "kinetic_energy": "O 79%, Ca 21%"}, {"frequency_cm-1": 256, "symmetry": "Au (∥ b)", "relative_intensity": 94, "raman_active": false, "kinetic_energy": "O 74%, Ca 26%", "motion": "stretches Ca–O"}, {"frequency_cm-1": 265, "symmetry": "Ag", "relative_intensity": null, "raman_active": true, "kinetic_energy": "O 88%"}, {"frequency_cm-1": 275, "symmetry": "Bu (⊥ b)", "relative_intensity": 100, "raman_active": false, "kinetic_energy": "O 57%, Ca 40%", "motion": "stretches Ca–O"}, {"frequency_cm-1": 297, "symmetry": "Bu (⊥ b)", "relative_intensity": 63, "raman_active": false, "kinetic_energy": "Ca 55%, O 32%"}, {"frequency_cm-1": 325, "symmetry": "Ag", "relative_intensity": null, "raman_active": true, "kinetic_energy": "Ca 71%, O 29%"}, {"frequency_cm-1": 352, "symmetry": "Au (∥ b)", "relative_intensity": 49, "raman_active": false, "kinetic_energy": "O 88%", "motion": "stretches Ca–O"}, {"frequency_cm-1": 358, "symmetry": "Bg", "relative_intensity": null, "raman_active": true, "kinetic_energy": "O 95%", "motion": "stretches Ca–O"}, {"frequency_cm-1": 367, "symmetry": "Bu (⊥ b)", "relative_intensity": 2, "raman_active": false, "kinetic_energy": "Ca 90%"}, {"frequency_cm-1": 369, "symmetry": "Ag", "relative_intensity": null, "raman_active": true, "kinetic_energy": "O 86%", "motion": "stretches Ca–O"}, {"frequency_cm-1": 374, "symmetry": "Bu (⊥ b)", "relative_intensity": 33, "raman_active": false, "kinetic_energy": "O 91%", "motion": "stretches Ca–O"}, {"frequency_cm-1": 439, "symmetry": "Ag", "relative_intensity": null, "raman_active": true, "kinetic_energy": "O 92%"}, {"frequency_cm-1": 447, "symmetry": "Bu (⊥ b)", "relative_intensity": 9, "raman_active": false, "kinetic_energy": "O 95%", "motion": "stretches Ca–O"}, {"frequency_cm-1": 495, "symmetry": "Ag", "relative_intensity": null, "raman_active": true, "kinetic_energy": "O 99%", "motion": "stretches Ca–O"}]}, "structure": {"cell": {"a": 11.007, "b": 3.331, "c": 5.77, "beta": 99.89}, "sites": [["Ca", "2a", 0, 0, 0], ["Ca", "4i", 0.2489, 0, 0.7458], ["Mn", "2d", 0, 0.5, 0.5], ["O", "4i", 0.1198, 0, 0.3805], ["O", "4i", 0.3754, 0, 0.131]], "relaxed_in": "r²SCAN+U (U = 1.7 eV on Mn)", "starting_structure": "a calculated one from the Materials Project"}, "ground_state": {"method": "r²SCAN+U", "program": "dft", "energy_above_hull_meV_per_atom": 20, "magnetic_order": "antiferromagnetic"}, "notes_on_the_results": {"notes": ["The second strongest line, at 256 cm⁻¹, is 94% as strong as the strongest, so a small error could make them change places.", "The Born charges, as means over directions and each element's atoms, are 2.37 for Ca, 2.27 for Mn and −2.35 for O."]}, "run_times": {"this_property": ["r²SCAN+U finite-difference Γ-point phonons with their ground state (16 atoms, 48 k-points, spin-polarised): 3.7 min on 16 vCPUs (AMD EPYC).", "r²SCAN+U single point with Berry-phase polarisation, 25 runs (16 atoms, 4×4×4 k-mesh, spin-polarised): 11 to 22 s each on 16 vCPUs (AMD EPYC), summing to 6.0 min.", "HSE06 single point (16 atoms, 18 k-points, spin-polarised): 29 s on 16 vCPUs (AMD EPYC).", "HSE06 DFPT permittivity and Born charges with their ground state (16 atoms, 18 k-points, further k-points of its own for the field's response, spin-polarised): 6.8 min on 16 vCPUs (AMD EPYC).", "Together these used 4.5 vCPU-hours."]}}